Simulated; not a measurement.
{"film": "ScSi", "face": "ScSi(010)", "precursor": "ScCp2Cl", "co_reactants": ["SiH2Cl2"], "abbreviations": {"CpH": "cyclopentadiene, C5H6", "Cp": "cyclopentadienyl, C5H5"}, "about": "A calculated cycle of thermal atomic layer deposition (ALD), in growth on one face of the film itself, so it says nothing of nucleation on another material. Its values are calculated, and use a measurement only where they say so. The precursor and the process may never have been tried, and volatility wasn't calculated. * marks an adsorbed species, (g) a gas and (s) a solid. Formulas show which atoms are joined, and no multiple bonds.", "caveat": "In rev-vdW-DF2's tests of this slab with Cl, CO and an adatom, a finer k-mesh than the energies' moved an energy of adsorption by up to 0.01 eV (0.6%), a wider cell (where the site was the same) by 0.007 eV (0.3%), and more held layers by 0.02 eV (1.1%), where the percentages are of those energies' mean size. Its low work function can bring the program's warning of density in the vacuum, but 7.5 Å more vacuum moved the energies of HN(CH₃)₂, CH₃ and Br by at most 0.001 eV (0.1% of their binding).", "series": ["Thermal ALD on ScSi(010) with SiH2Cl2, in which the metal's precursor changes", "Thermal ALD on ScSi(010) from ScCp2Cl, in which the co-reactant changes", "Thermal ALD from ScCp2Cl and SiH2Cl2, in which the film or its face changes"], "conditions": "ScCp2Cl at 10 Pa for 2 s, then SiH2Cl2 at 100 Pa for 10 s, each followed by 5 s in vacuum. Single ScCp2Cl units are in equilibrium with larger molecules, which are taken to land as such units with no barrier.", "method": {"slab": "The slab was cut from the crystal at rev-vdW-DF2's lattice (a = 3.975, b = 9.870, c = 3.658 Å), and is 7.6 Å thick, with its lowest 50% of atoms held and Sc and Si outermost. In rev-vdW-DF2 it had the lowest surface energy of 26 endings of 9 low-index faces that aren't polar, each in its smallest cell, at chemical potentials midway between those of the film's equilibria with its two neighbouring solids.", "dft": "Plane-wave PAW DFT in our DFT code. Each adsorbed fragment and each step was calculated alone on a slab about 11 to 14 Å wide. Learned potentials proposed poses and paths, and rev-vdW-DF2 gave the structures and the adsorbates' harmonic vibrations. r²SCAN+rVV10, optB88-vdW and RPBE are single points on those. optB88-vdW is close kin to rev-vdW-DF2, so their agreement shows little. RPBE has no dispersion, and can leave a molecule unbound on those structures, which acts as a false barrier to its landing, so its kinetics means little for bulky precursors.", "network": "The steps were listed by rule: the loss of each ligand, the scissions of small fragments, chosen transfers of H and of ligands, and the ways to volatile products. A step outside that list may be faster. A metal complex or silane that any of our cycles doses is taken only in the pose in which it lands, even where a step makes it on the face. Some have a form that is lower by 0.2 to about 2 eV, so such a step can be far too slow. A larger ligand breaks down only by the one or two routes that a rough search with the learned potential PET-MAD found easiest, and takes H in one order. That choice matters: for one Ru precursor, adding other cycles' carbon fragments cut the growth 7 to 600 times, and the precursor's own deposition thousands of times.", "rates": "Harmonic transition-state theory, on the adsorbates' own modes less a saddle's lowest, with those under 50 cm⁻¹ raised to that, and ideal gases with their full entropy. There's no tunnelling, and equivalent paths count once. Diffusion and a molecule's landing in its adsorbed state are assumed to have no barrier. An atom joins or leaves a solid, with no barrier, as a bare adatom. On a flat face a lone one usually lies well above the solid, so the last ligand may leave more easily at a real step or island. A metal atom can also do so with one of the face's O, as at a kink, and in a further run with one halogen. Either can give etching, which may or may not be real. Where DFT's layers of a compound film's own elements, or of Al or Zn, gather into islands, atoms also pass straight between those and the solids, which can speed etching as well as growth, though a step's values are a lone adatom's. Other atoms first have to leave theirs.", "simulation": "Our own mean-field rate equations, with 15 sites a nm² and nothing fitted to measurements, ran from the clean face for up to 100 cycles. Residues can go on building up for thousands, so even a growth that isn't marked as still changing may later fall, or stop. By-products never return, one with a metal, Si or B but no C or H leaves no faster than its vapour pressure in that functional allows (where it isn't also a reactant, and the calculated solids and 100 Pa of O2 can make it up; RPBE's is often many powers of ten above the others', and can give false etching), and the face keeps its structure. In a cycle, residues stay on top and block the face, and a solid that their chemical potentials favour is only noted. The precursor was also run by itself, on the steps that all its cycles on this face share, and once more with its metal's carbides, nitrides, oxides and phosphides free to grow and one atomic layer of the film within reach. Any carbon of its own can also become graphite, with no barrier, in a third such run, and in no other. In those three its own O, and its N except on a nitride, are crowded as its other fragments are. No other solid has a surface of its own, so the model can miss the growth of an oxide that ends a real window. The cycles ended sooner only where they repeated exactly, or were very slow to integrate. Any others are marked as still changing if their deposit varied by over 5% plus 0.005 atoms a nm² in the last 30, unless they swing. A swing's mean can depend on the time steps. The metal and each calculated compound of the film's two elements can grow, with no barrier to nucleation or to mixing, though a bare metal atom reaches a compound only through its pure solid, and one atomic layer of the earlier film can react in each cycle, or in the whole of a reactant's run by itself. Many windows rest on that depth. Si or B that nothing takes up stays adsorbed, so its dose limits itself by assumption. Bare foreign adatoms that are under 1e-20 a site name no solid, unless the face also holds islands of them, or bare carbon chains.", "crowding": "A fragment's binding weakens as in DFT's layers of it, or of one with the same two or more atoms other than H, and steeply beyond the densest, which a small cell can make too sharp for a large ligand. Any other, and NH3, is raised by the layer's spreading pressure times its van der Waals footprint, and if it's volatile by at most its binding. Any attraction in DFT's layers is left out, unless single atoms gather into islands. A gas with a calculated vapour pressure counts as volatile above 1e-4 Pa, a sharp switch that can itself start or stop the growth. Only this cycle's own layers lend their curves, so another cycle on this face may crowd the same fragment differently. A molecule that may lie on top of the layer takes almost no room, so one that evaporates slowly can pile up past a layer. A metal complex's saddle is raised as its reactants are, and any other by the mean of its two sides. There are no hydrogen bonds between unlike species, so NH3 and H2O are hindered too much. In 5678 of our rev-vdW-DF2 calculations of a fragment or a saddle in a layer of another, made after this rule was chosen, the mean rise was 0.52 eV, and 0.80 eV by this rule, whose mean error was 0.50 eV (77% of the rises' mean size). 40% of those layers were of O, CO, Cl or F, and 75% on pure metals. A full layer can jam, since a step's products need their whole size in it, which can give a false lack of growth. Growth can be very sensitive to those sizes: making one residue 7% smaller cut one cycle's a hundredfold, and giving fragments that differ only in H their own sizes, in place of one, moved some onsets by over 200 K, in several functionals alike. The model also assumes that H crowds only H, that bare metal atoms crowd only each other, that a co-reactant's own O, N, halogen, Si, B, Al or Zn species crowd only each other (but for O beside a halide or oxide precursor), and that all the rest crowd each other. In DFT's layers those groups do crowd each other. The assumption stands in for a real layer's defects and for reactions on top of it, so the groups' amounts can add up to more than a real face holds. One further run has a single group. Where a layer was calculated in two cells, and its lone fragment binds more strongly in the wider one than in the narrower, that gain is left out, as is any smaller repulsion."}, "checks_against_measurements": ["This model missed our pass mark against published processes (70% of each outcome right, and temperatures within 50 K, better than guessing their median and 75% in order). So did an earlier version, whose cases guided its changes. It ran at its own doses, on flat faces, and is fitted to no case, but wasn't built blind to any. Growth counted, self-limited or not, at any temperature that the paper tried, unless one foreign solid stayed favoured. The figures are rev-vdW-DF2's. Its new cases are too few for a pass. Of 6 processes that grew the metal, it grew it in 3, but all of those are just old cases with one more dose. In 6 that grew an oxide or a nitride, it grew no metal, but nothing else either. For 7 precursors, its temperatures of decomposition were a mean 219 K from the published ones (42% of the absolute temperature; +162 K with its sign), or 120 K (23%; +40 K) if their carbon can become graphite, against 85 K for guessing their median. Many of the published ones are only upper bounds, and one is disputed. On the old cases, which are no test of the changes, it grew the metal in 19 of the 24 that did (RPBE in 4, and rev-vdW-DF2 in 2 if every adsorbate crowds every other), and wrongly in 3 of the 11 that didn't. It was off by 78 K (16%; +58 K) in 18 lowest reported temperatures of growth, against 47 K for guessing, and by 267 K (50%; +255 K) in 8 of decomposition, or 126 K (24%; +37 K) with graphite, against 86 K. Temperatures outside 50 to 650 °C count as those ends, and without graphite 9 of the 15 precursors didn't decompose below 650 °C. Most of the processes that grew the metal burn the ligands of Ru, Rh or Ir, and none confirms the model's growth from a chloride, or of a silicide or an aluminide.", "The model also missed our pass mark on published processes for Co, Cu, Ni, Pt, W and four nitrides, with no silicide or aluminide among them. They were listed beforehand, but the model was then changed after runs on closely related cycles, and a few weren't calculated. In rev-vdW-DF2 it grew the metal in 13 of 15 that did (7 if every adsorbate crowds every other, and 4 in RPBE), though two of those were only a Cu precursor's own decomposition. The count stayed at 13 until more of nitrogen's steps were added, which made it 14, but that came after these results had been seen, so the gain is no test. It grew the metal in just 2 of 12 more that had been set aside as poorer tests. It grew a conducting nitride in 2 of 10 that did, and only from 450 °C. Of 28 that gave an oxide, another nitride or nothing, it wrongly grew the conductor in 11 (4 with that crowding), and nothing in 14. With O₂ or O₃ as the only co-reactant, all 12 processes of Co, Cu, Ni and W really gave oxides, but it gave the metal in 7. It was off by a mean 122 K (23% of the absolute temperature; +89 K with its sign) in 11 lowest reported temperatures of growth, most of all on the nitrides, against 79 K for guessing their median. In 11 temperatures of decomposition, many only bounds and none on Cu or Ni, it was off by 264 K (51%; +264 K), or 135 K (26%; +84 K) with graphite, against 66 K. Those figures count as 650 °C the 2 that didn't grow below that, and the 7 that didn't decompose (1 with graphite).", "Against the tabulated enthalpies of 26 whole reactions of 12 precursors (halides, carbonyls and RuO₄), for each molecule of precursor, the mean absolute error was 1.57 eV (47% of the mean size) in rev-vdW-DF2, 1.59 (47%) in r²SCAN+rVV10, 1.94 (57%) in optB88-vdW and 1.76 (52%) in RPBE. Every one was too far uphill in every method, so the methods' spread doesn't show this error. VASP repeated three of them in all but RPBE, and was a further 0.05 to 0.36 eV uphill (2% to 13% of the error). In rev-vdW-DF2, 93 differences between them of over 0.3 eV (5.1 on average) were 15% off, and 95% had the right sign. So rev-vdW-DF2 missed our pass mark (0.5 eV and 15%). For 3 that burn two precursors' ligands, the mean absolute error was 5.53 eV (8.9% of the mean size) in rev-vdW-DF2, 4.46 (7.1%) in r²SCAN+rVV10, 5.67 (9.1%) in optB88-vdW and 4.88 (7.8%) in RPBE. So rev-vdW-DF2 missed our pass mark (the same).", "Against 15 barriers of small molecules on Ru, Rh, Ir and NiAl, derived from measurements (three are those of functionals that match molecular beams, one of them RPBE), the mean absolute error was 0.41 eV (46% of the mean size) in rev-vdW-DF2, 0.50 (55%) in r²SCAN+rVV10, 0.35 (39%) in optB88-vdW and 0.16 (18%) in RPBE. On average rev-vdW-DF2 put the 7 from the gas 0.56 eV (77%) too low, the 5 splittings on the surface 0.29 eV (31%) too low and the 3 recombinations 0.28 eV (22%) too high. In rev-vdW-DF2, 29 differences between them of over 0.2 eV (0.87 on average) were 58% off, and 86% had the right sign. So rev-vdW-DF2 missed our pass mark (0.2 eV and 25%, with differences under 50% off and 85% right in sign). RPBE met it. Trends between faces are barely tested. No measured case had a halogen, a precursor or a large ligand, or was on Mo or a silicide.", "Against 9 binding energies of H, O and small molecules on Ru, Rh and Ir, derived from measurements, the mean absolute error was 0.33 eV (29% of the mean size) in rev-vdW-DF2, 0.49 (43%) in r²SCAN+rVV10, 0.33 (29%) in optB88-vdW and 0.29 (25%) in RPBE. In rev-vdW-DF2, all of them were too strong. RPBE's error is mostly that of NH₃ and two alkanes, which it binds too weakly or not at all. In rev-vdW-DF2, 7 differences between them of over 0.2 eV (0.61 on average) were 25% off, and 100% had the right sign. So rev-vdW-DF2 missed our pass mark (0.2 eV and 25%, with differences under 50% off and 85% right in sign). Trends between faces are barely tested. No measured case had a halogen, a precursor or a large ligand, or was on Mo or a compound."], "this_network": {"fragments": 73, "steps": {"with a saddle": 85, "with no saddle on their lowest proposed path": 8, "with an estimated top": 6, "dropped, since a fragment of theirs falls apart by itself": 4, "left out for want of a value": 3}, "layers": 13, "left_out": ["ScCp2Cl* + H* → ScCp2* + HCl*", "SiCl* + H* → HCl* + Si*", "SiHCl* → SiCl* + H*"]}, "how_steps_are_given": "Each functional's list is the reaction energy and the barrier (electronic, in eV), and log10 of the rate constant per second at 200, 300 and 400 °C. All are for the bare face, and count from reactants that lie apart, so crowding changes them. A rate is the constant times each reactant's coverage, and a landing's is for one site at its dose's pressure. The bonds and the prefactor are rev-vdW-DF2's, and the prefactor goes with the electronic barrier at 300 °C. The lists of fastest steps rank only scissions, chosen transfers and desorption, and not additions or most other reverse steps, which may be faster.", "cycle": {"simulation": "rev-vdW-DF2's at 400 °C", "outcome": "no growth of ScSi, with solid SiC favoured", "route": "A closed route for one unit of film, which doesn't run at any useful rate. It's pieced together from the commonest steps in any of that simulation's cycles, with a preference for taking up a co-reactant and for ordinary by-products.", "net": {"reaction": "ScCp2Cl(g) + 5/2 SiH2Cl2(g) → ScSi(s) + 3/2 SiCl4(g) + 2 CpH(g) + 3/2 H2(g)", "electronic energy, and free energy at 200, 300 and 400 °C with each gas at 1 bar, in eV": {"rev-vdW-DF2": [1.65, 0.98, 0.84, 0.7], "r²SCAN+rVV10": [1.89, 1.21, 1.07, 0.94], "optB88-vdW": [1.87, 1.2, 1.06, 0.92], "RPBE": [1.67, 0.99, 0.85, 0.72]}, "agreement": "The functionals agree on the sign at 300 °C, where they differ by up to 0.23 eV, or 24% of its mean size.", "by_other_methods": {"about": "Enthalpy at 298 K, partly from measurement. The gases and the solid's free atoms are in each method, in Gaussians, with rev-vdW-DF2's vibrations. The atoms condense by their elements' measured enthalpies of sublimation (CRC Handbook, 2000), and a compound forms from its elements in rev-vdW-DF2. It has no spin–orbit coupling, whose lowering of a heavy atom would put deposition further downhill. No rate or simulation uses it. Against the tabulated enthalpies of 12 reductions of gaseous halides and oxides by H₂, the mean absolute error was 0.46 eV (20% of the mean size) in ωB97M-V, 0.55 (23%) in ωB97M(2) and 0.35 (15%) in CCSD(T). So ωB97M-V missed our pass mark (0.5 eV and 15%). On the 26 reactions by which the slabs' methods were checked, the mean absolute error was 0.72 eV (21% of the mean size) in ωB97M-V, 0.85 (25%) in ωB97M(2) and 0.32 (9.4%) in CCSD(T). On the 3 that burn ligands, the mean absolute error was 1.68 eV (2.7% of the mean size) in ωB97M-V, 1.68 (2.7%) in ωB97M(2) and 0.32 (2.1%) in CCSD(T) (on the 1 that gave a value). No scored case had Rh or Ir.", "enthalpy_at_25_°C_eV": {"CCSD(T)": 1.86, "ωB97M-V": 1.65, "ωB97M(2)": 1.79}}}, "doses": [{"dose": "ScCp2Cl", "sum": "ScCp2Cl(g) + 3 C2* + Si* + 3/2 C* → ScSi(s) + 7/2 cyclo[CCCCHCH]* + 3/2 H2(g) + Cl*", "steps": [{"step": "ScCp2Cl(g) → ScCp2Cl*", "rev-vdW-DF2": [-2.46, 0.0, 2.9, 3.7, 3.7], "r²SCAN+rVV10": [-2.55, 0.0, 2.2, 3.5, 3.7], "optB88-vdW": [-2.58, 0.0, 2.3, 3.5, 3.7], "RPBE": [-0.65, 0.0, 3.7, 3.7, 3.2]}, {"step": "ScCp2Cl* → Sc(cyclo[CCHCHCHCH])CpCl* + H*", "rev-vdW-DF2": [-0.56, 0.63, 7.9, 8.8, 9.5], "r²SCAN+rVV10": [-0.61, 0.66, 7.6, 8.6, 9.3], "optB88-vdW": [-0.59, 0.66, 7.7, 8.6, 9.3], "RPBE": [-0.43, 0.74, 6.8, 7.9, 8.7], "bonds_at_the_saddle": "C–H 1.62 Å", "log10_prefactor": 14.4}, {"step": "Sc(cyclo[CCHCHCHCH])CpCl* → ScCpCl* + cyclo[CCHCHCHCH]*", "note": "Its top is the highest of several saddles.", "rev-vdW-DF2": [0.98, 1.24, 0.2, 2.5, 4.1], "r²SCAN+rVV10": [1.0, 1.41, -1.6, 1.0, 2.8], "optB88-vdW": [0.93, 1.18, 0.8, 3.0, 4.5], "RPBE": [0.63, 0.96, 3.2, 4.9, 6.2], "bonds_at_the_saddle": "Sc–C 3.30 Å", "log10_prefactor": 13.4}, {"step": "ScCpCl* → Sc(Cp)* + Cl*", "rev-vdW-DF2": [0.78, 0.86, 3.7, 5.4, 6.5], "r²SCAN+rVV10": [0.78, 0.85, 3.8, 5.4, 6.6], "optB88-vdW": [0.78, 0.85, 3.9, 5.5, 6.6], "RPBE": [0.68, 0.68, 6.1, 7.4, 8.2], "bonds_at_the_saddle": "Sc–Cl 3.87 Å", "log10_prefactor": 13.0}, {"step": "Sc(Cp)* → Sc(cyclo[CCHCHCHCH])* + H*", "rev-vdW-DF2": [-0.16, 0.82, 5.8, 7.0, 7.9], "r²SCAN+rVV10": [-0.2, 0.93, 4.6, 6.1, 7.1], "optB88-vdW": [-0.19, 0.86, 5.4, 6.7, 7.6], "RPBE": [0.0, 0.94, 4.5, 6.0, 7.0], "bonds_at_the_saddle": "C–H 1.70 Å", "log10_prefactor": 14.2}, {"step": "Sc(cyclo[CCHCHCHCH])* → Sc* + cyclo[CCHCHCHCH]*", "note": "Its top is the highest of several saddles.", "rev-vdW-DF2": [1.41, 1.74, -5.9, -2.7, -0.4], "r²SCAN+rVV10": [1.65, 2.02, -8.8, -5.1, -2.4], "optB88-vdW": [1.35, 1.67, -5.1, -2.0, 0.2], "RPBE": [1.32, 1.77, -6.2, -2.9, -0.6], "bonds_at_the_saddle": "Sc–C 3.93 Å", "log10_prefactor": 12.6}, {"step": "cyclo[CCHCHCHCH]* → cyclo[CCCHCHCH]* + H*", "times": "2", "rev-vdW-DF2": [0.13, 1.21, 2.5, 4.4, 5.8], "r²SCAN+rVV10": [0.09, 1.25, 2.1, 4.1, 5.5], "optB88-vdW": [0.15, 1.26, 2.0, 4.0, 5.4], "RPBE": [0.4, 1.56, -1.2, 1.3, 3.1], "bonds_at_the_saddle": "C–H 1.82 Å", "log10_prefactor": 15.0}, {"step": "cyclo[CCCHCHCH]* → cyclo[CCCCHCH]* + H*", "times": "2", "rev-vdW-DF2": [0.27, 1.38, -0.9, 1.5, 3.1], "r²SCAN+rVV10": [0.25, 1.43, -1.4, 1.0, 2.8], "optB88-vdW": [0.2, 1.38, -0.9, 1.5, 3.1], "RPBE": [0.27, 1.43, -1.4, 1.0, 2.7], "bonds_at_the_saddle": "C–H 1.66 Å", "log10_prefactor": 13.6}, {"step": "C* + H* → CH*", "times": "3/2", "rev-vdW-DF2": [-0.51, 0.72, 5.8, 7.1, 8.0], "r²SCAN+rVV10": [-0.59, 0.73, 5.7, 7.0, 7.9], "optB88-vdW": [-0.5, 0.71, 5.9, 7.2, 8.1], "RPBE": [-0.7, 0.58, 7.2, 8.3, 9.0], "bonds_at_the_saddle": "C–H 1.84 Å", "log10_prefactor": 13.4}, {"step": "C2* + CH* → CHCC*", "times": "3/2", "rev-vdW-DF2": [-0.28, 1.09, 1.1, 3.1, 4.6], "r²SCAN+rVV10": [-0.22, 1.19, 0.0, 2.2, 3.8], "optB88-vdW": [-0.27, 1.14, 0.6, 2.7, 4.2], "RPBE": [-0.32, 1.17, 0.3, 2.4, 4.0], "bonds_at_the_saddle": "C–C 2.10 Å", "log10_prefactor": 12.7}, {"step": "CHCC* + H* → CHCHC*", "times": "3/2", "rev-vdW-DF2": [-0.42, 1.19, 0.1, 2.3, 3.8], "r²SCAN+rVV10": [-0.43, 1.29, -1.0, 1.4, 3.1], "optB88-vdW": [-0.4, 1.25, -0.5, 1.8, 3.4], "RPBE": [-0.47, 1.26, -0.6, 1.7, 3.3], "bonds_at_the_saddle": "C–H 1.62 Å", "log10_prefactor": 12.8}, {"step": "CHCHC* + C2* → CCHCHCC*", "times": "3/2", "rev-vdW-DF2": [0.15, 1.11, 0.4, 2.5, 4.0], "r²SCAN+rVV10": [0.25, 1.2, -0.5, 1.7, 3.3], "optB88-vdW": [0.23, 1.18, -0.3, 1.9, 3.5], "RPBE": [0.22, 1.22, -0.7, 1.6, 3.2], "bonds_at_the_saddle": "C–C 1.92 Å", "log10_prefactor": 12.3}, {"step": "CCHCHCC* → cyclo[CCCCHCH]*", "times": "3/2", "rev-vdW-DF2": [-0.82, 0.22, 10.2, 10.7, 11.0], "r²SCAN+rVV10": [-0.88, 0.27, 9.8, 10.3, 10.7], "optB88-vdW": [-0.79, 0.23, 10.2, 10.6, 11.0], "RPBE": [-0.9, 0.24, 10.1, 10.6, 10.9], "bonds_at_the_saddle": "C–C 2.30 Å", "log10_prefactor": 12.6}, {"step": "2 H* → H2*", "times": "3/2", "rev-vdW-DF2": [0.55, 1.13, 2.1, 4.2, 5.7], "r²SCAN+rVV10": [0.62, 1.21, 1.3, 3.5, 5.1], "optB88-vdW": [0.6, 1.19, 1.5, 3.7, 5.2], "RPBE": [0.55, 1.19, 1.5, 3.7, 5.2], "bonds_at_the_saddle": "H–H 1.36 Å", "log10_prefactor": 14.1}, {"step": "H2* → H2(g)", "times": "3/2", "rev-vdW-DF2": [0.22, 0.22, 11.9, 12.1, 12.3], "r²SCAN+rVV10": [0.24, 0.24, 11.7, 11.9, 12.1], "optB88-vdW": [0.22, 0.22, 11.8, 12.1, 12.2], "RPBE": [0.05, 0.05, 13.0, 13.1, 13.1], "log10_prefactor": 14.0}, {"step": "Sc* → Sc(s)", "reaction_energy_eV": {"rev-vdW-DF2": -1.38, "r²SCAN+rVV10": -1.45, "optB88-vdW": -1.35, "RPBE": -1.39}}, {"step": "Sc(s) + Si* → ScSi(s)", "reaction_energy_eV": {"rev-vdW-DF2": -1.31, "r²SCAN+rVV10": -1.31, "optB88-vdW": -1.24, "RPBE": -1.1}}]}, {"dose": "SiH2Cl2", "sum": "7/2 cyclo[CCCCHCH]* + 5/2 SiH2Cl2(g) + Cl* → 3/2 SiCl4(g) + 2 CpH(g) + 3 C2* + Si* + 3/2 C*", "steps": [{"step": "cyclo[CCCCHCH]* → CCHCHCC*", "times": "3/2", "rev-vdW-DF2": [0.82, 1.04, 2.5, 4.4, 5.7], "r²SCAN+rVV10": [0.88, 1.15, 1.4, 3.5, 4.9], "optB88-vdW": [0.79, 1.02, 2.7, 4.6, 5.9], "RPBE": [0.9, 1.13, 1.5, 3.6, 5.0], "bonds_at_the_saddle": "C–C 2.30 Å", "log10_prefactor": 13.6}, {"step": "CCHCHCC* → CHCHC* + C2*", "times": "3/2", "rev-vdW-DF2": [-0.15, 0.96, 3.1, 4.8, 6.1], "r²SCAN+rVV10": [-0.25, 0.96, 3.1, 4.9, 6.1], "optB88-vdW": [-0.23, 0.95, 3.2, 4.9, 6.1], "RPBE": [-0.22, 1.0, 2.7, 4.5, 5.8], "bonds_at_the_saddle": "C–C 1.92 Å", "log10_prefactor": 13.3}, {"step": "SiH2Cl2(g) → SiH2Cl2*", "times": "5/2", "rev-vdW-DF2": [-2.33, 0.0, 4.9, 4.9, 4.8], "r²SCAN+rVV10": [-2.38, 0.0, 4.9, 4.9, 4.8], "optB88-vdW": [-2.46, 0.0, 4.9, 4.9, 4.8], "RPBE": [-1.57, 0.0, 4.9, 4.9, 4.8]}, {"step": "SiH2Cl2* → SiH2* + 2 Cl*, with no saddle by assumption", "times": "5/2", "note": "Many starts of SiH2Cl2* fell apart as they relaxed on the learned potential PET-MAD, so the simulation lets it split and rejoin with no saddle, beside any path that has one. DFT didn't test that.", "reaction_energy_eV": {"rev-vdW-DF2": -1.95, "r²SCAN+rVV10": -2.11, "optB88-vdW": -1.93, "RPBE": -1.91}}, {"step": "CHCHC* → CHCC* + H*", "times": "3/2", "rev-vdW-DF2": [0.42, 1.61, -2.2, 0.5, 2.5], "r²SCAN+rVV10": [0.43, 1.72, -3.4, -0.4, 1.6], "optB88-vdW": [0.4, 1.65, -2.6, 0.2, 2.2], "RPBE": [0.47, 1.73, -3.5, -0.5, 1.6], "bonds_at_the_saddle": "C–H 1.62 Å", "log10_prefactor": 14.7}, {"step": "CHCC* → C2* + CH*", "times": "3/2", "rev-vdW-DF2": [0.28, 1.37, -1.5, 1.0, 2.7], "r²SCAN+rVV10": [0.22, 1.41, -1.9, 0.6, 2.4], "optB88-vdW": [0.27, 1.41, -1.9, 0.6, 2.4], "RPBE": [0.32, 1.49, -2.7, -0.1, 1.8], "bonds_at_the_saddle": "C–C 2.10 Å", "log10_prefactor": 13.0}, {"step": "SiH2* → SiH* + H*", "times": "5/2", "rev-vdW-DF2": [-0.46, 0.2, 11.2, 11.6, 11.8], "r²SCAN+rVV10": [-0.52, 0.22, 11.0, 11.4, 11.7], "optB88-vdW": [-0.5, 0.22, 11.1, 11.5, 11.7], "RPBE": [-0.5, 0.22, 11.0, 11.4, 11.7], "bonds_at_the_saddle": "Si–H 2.05 Å", "log10_prefactor": 13.3}, {"step": "SiH* → Si* + H*", "times": "5/2", "rev-vdW-DF2": [-0.17, 0.4, 9.0, 9.7, 10.2], "r²SCAN+rVV10": [-0.24, 0.42, 8.8, 9.5, 10.1], "optB88-vdW": [-0.21, 0.41, 8.9, 9.6, 10.1], "RPBE": [-0.25, 0.41, 8.9, 9.6, 10.2], "bonds_at_the_saddle": "Si–H 2.40 Å", "log10_prefactor": 13.2}, {"step": "CH* → C* + H*", "times": "3/2", "rev-vdW-DF2": [0.51, 1.23, 0.9, 3.0, 4.5], "r²SCAN+rVV10": [0.59, 1.33, -0.1, 2.2, 3.8], "optB88-vdW": [0.5, 1.21, 1.2, 3.2, 4.7], "RPBE": [0.7, 1.29, 0.3, 2.5, 4.1], "bonds_at_the_saddle": "C–H 1.84 Å", "log10_prefactor": 13.8}, {"step": "cyclo[CCCCHCH]* + H* → cyclo[CCCHCHCH]*", "times": "2", "rev-vdW-DF2": [-0.27, 1.11, 0.7, 2.8, 4.3], "r²SCAN+rVV10": [-0.25, 1.17, 0.1, 2.3, 3.8], "optB88-vdW": [-0.2, 1.18, 0.0, 2.2, 3.7], "RPBE": [-0.27, 1.17, 0.2, 2.3, 3.9], "bonds_at_the_saddle": "C–H 1.66 Å", "log10_prefactor": 12.6}, {"step": "cyclo[CCCHCHCH]* + H* → cyclo[CCHCHCHCH]*", "times": "2", "rev-vdW-DF2": [-0.13, 1.08, 1.9, 3.9, 5.3], "r²SCAN+rVV10": [-0.09, 1.16, 1.1, 3.2, 4.7], "optB88-vdW": [-0.15, 1.11, 1.6, 3.7, 5.1], "RPBE": [-0.4, 1.15, 1.1, 3.2, 4.7], "bonds_at_the_saddle": "C–H 1.82 Å", "log10_prefactor": 13.4}, {"step": "cyclo[CCHCHCHCH]* + H* → (Cp)*", "times": "2", "rev-vdW-DF2": [-0.44, 1.13, 1.2, 3.3, 4.8], "r²SCAN+rVV10": [-0.42, 1.24, 0.0, 2.3, 3.9], "optB88-vdW": [-0.38, 1.25, 0.0, 2.3, 3.9], "RPBE": [-0.47, 1.26, -0.1, 2.2, 3.8], "bonds_at_the_saddle": "C–H 1.59 Å", "log10_prefactor": 13.2}, {"step": "(Cp)* + H* → CpH*", "times": "2", "rev-vdW-DF2": [0.98, 1.2, 0.1, 2.3, 3.9], "r²SCAN+rVV10": [1.05, 1.3, -1.0, 1.4, 3.1], "optB88-vdW": [1.03, 1.28, -0.8, 1.6, 3.3], "RPBE": [1.17, 1.3, -1.0, 1.5, 3.2], "bonds_at_the_saddle": "C–H 1.38 Å", "log10_prefactor": 12.9}, {"step": "CpH* → CpH(g)", "times": "2", "rev-vdW-DF2": [1.43, 1.43, 1.7, 4.3, 6.1], "r²SCAN+rVV10": [1.5, 1.5, 0.9, 3.7, 5.6], "optB88-vdW": [1.49, 1.49, 1.0, 3.8, 5.7], "RPBE": [0.31, 0.31, 13.0, 13.1, 13.1], "log10_prefactor": 16.9}, {"step": "Cl* + Si* → SiCl*", "times": "3/2", "rev-vdW-DF2": [1.16, 1.19, -0.1, 2.1, 3.6], "r²SCAN+rVV10": [1.39, 1.39, -2.0, 0.5, 2.3], "optB88-vdW": [1.19, 1.19, -0.2, 2.0, 3.6], "RPBE": [1.32, 1.32, -1.2, 1.2, 2.9], "bonds_at_the_saddle": "Si–Cl 3.17 Å", "log10_prefactor": 12.5}, {"step": "SiCl* + Cl* → SiCl2*", "times": "3/2", "rev-vdW-DF2": [1.14, 1.16, 0.0, 2.2, 3.7], "r²SCAN+rVV10": [1.32, 1.34, -1.8, 0.7, 2.4], "optB88-vdW": [1.2, 1.21, -0.4, 1.8, 3.4], "RPBE": [1.27, 1.27, -1.0, 1.3, 3.0], "bonds_at_the_saddle": "Si–Cl 2.60 Å", "log10_prefactor": 12.4}, {"step": "SiCl2* + Cl* → SiCl3*", "times": "3/2", "rev-vdW-DF2": [1.28, 1.28, -1.2, 1.2, 2.8], "r²SCAN+rVV10": [1.3, 1.31, -1.5, 0.9, 2.6], "optB88-vdW": [1.31, 1.31, -1.5, 0.9, 2.6], "RPBE": [1.18, 1.19, -0.2, 2.0, 3.6], "bonds_at_the_saddle": "Cl–Si 2.56 Å", "log10_prefactor": 12.5}, {"step": "SiCl3* + Cl* → SiCl4(g)", "times": "3/2", "note": "No minimum was found for SiCl4*, whose pieces stand for it.", "rev-vdW-DF2": [4.11, 4.11, -28.2, -20.8, -15.5], "r²SCAN+rVV10": [4.1, 4.1, -28.2, -20.7, -15.5], "optB88-vdW": [4.31, 4.31, -30.4, -22.5, -17.0], "RPBE": [3.07, 3.07, -17.2, -11.6, -7.8], "log10_prefactor": 15.4}]}]}, "competing_reactions": {"fastest_steps_of_each_reactant_and_ligand": {"ScCp2Cl*": [{"step": "ScCp2Cl* → ScCpCl* + (Cp)*", "note": "Its top is the highest of several saddles.", "rev-vdW-DF2": [-0.01, 0.37, 9.8, 10.4, 10.9], "r²SCAN+rVV10": [-0.04, 0.37, 9.7, 10.3, 10.8], "optB88-vdW": [-0.04, 0.32, 10.3, 10.8, 11.2], "RPBE": [-0.26, 0.25, 10.9, 11.4, 11.7], "bonds_at_the_saddle": "Sc–C 2.54 Å", "log10_prefactor": 13.6}, {"step": "ScCp2Cl* → ScCp2* + Cl*", "rev-vdW-DF2": [-0.1, 0.27, 9.8, 10.3, 10.6], "r²SCAN+rVV10": [-0.07, 0.3, 9.6, 10.1, 10.5], "optB88-vdW": [-0.07, 0.26, 9.9, 10.4, 10.7], "RPBE": [-0.18, 0.2, 10.6, 11.0, 11.2], "bonds_at_the_saddle": "Sc–Cl 3.53 Å", "log10_prefactor": 12.7}, {"step": "ScCp2Cl* → Sc(cyclo[CCHCHCHCH])CpCl* + H*", "values": "as above"}, {"step": "ScCp2Cl* → ScCp2Cl(g)", "rev-vdW-DF2": [2.46, 2.46, -7.5, -3.0, 0.1], "r²SCAN+rVV10": [2.55, 2.55, -8.5, -3.8, -0.6], "optB88-vdW": [2.58, 2.58, -8.8, -4.0, -0.8], "RPBE": [0.65, 0.65, 11.7, 12.9, 13.1], "log10_prefactor": 18.6}], "SiH2Cl2*": [{"step": "SiH2Cl2* → SiH2* + 2 Cl*, with no saddle by assumption", "values": "as above"}, {"step": "SiH2Cl2* → SiH2Cl* + Cl*", "note": "Its lowest proposed path had no saddle. Any further barrier is the height of a pose on that path over the lowest one.", "rev-vdW-DF2": [-0.84, 0.0, 13.0, 13.1, 13.1], "r²SCAN+rVV10": [-0.85, 0.0, 13.0, 13.1, 13.1], "optB88-vdW": [-0.85, 0.0, 13.0, 13.1, 13.1], "RPBE": [-0.76, 0.0, 13.0, 13.1, 13.1], "log10_prefactor": 13.1}, {"step": "SiH2Cl2* → SiH* + 2 Cl* + H*", "note": "Its top is the highest of several saddles. No minimum was found for SiHCl2*, whose pieces stand for it.", "rev-vdW-DF2": [-2.41, -4.4, -1.4, 0.7], "r²SCAN+rVV10": [-2.63, 1.72, -5.4, -2.2, 0.1], "optB88-vdW": [-2.43, 1.68, -4.9, -1.8, 0.4], "RPBE": [-2.41, -4.4, -1.4, 0.7], "bonds_at_the_saddle": "Si–H 1.49 Å", "log10_prefactor": 12.9}, {"step": "SiH2Cl2* → SiH2Cl2(g)", "rev-vdW-DF2": [2.33, 2.33, -8.4, -4.3, -1.3], "r²SCAN+rVV10": [2.38, 2.38, -8.9, -4.7, -1.7], "optB88-vdW": [2.46, 2.46, -9.8, -5.4, -2.3], "RPBE": [1.57, 1.57, -0.3, 2.5, 4.4], "log10_prefactor": 16.2}], "(Cp)*": [{"step": "(Cp)* → cyclo[CCHCHCHCH]* + H*", "rev-vdW-DF2": [0.44, 1.57, -2.5, 0.2, 2.0], "r²SCAN+rVV10": [0.42, 1.66, -3.5, -0.7, 1.3], "optB88-vdW": [0.38, 1.62, -3.1, -0.3, 1.6], "RPBE": [0.47, 1.72, -4.1, -1.2, 0.8], "bonds_at_the_saddle": "C–H 1.59 Å", "log10_prefactor": 13.9}]}, "the_precursor_alone": {"about": "One dose and purge of the precursor on the clean face at 400 °C, in rev-vdW-DF2's simulation.", "gases_given_off_less_taken_up_per_nm2": {"H2(g)": 3.8, "ScCp2Cl(g)": -1.4}, "left_on_each_nm2": {"cyclo[CCCCHCH]*": 2.3, "ScCl3*": 0.47, "Sc(cyclo[CCHCHCHCH])*": 0.21, "C2*": 0.098, "CHCC*": 0.093, "Sc(cyclo[CCHCHCHCH])(Cp)*": 0.092}, "one_of_its_routes": "ScCp2Cl(g) → 2/3 Sc(cyclo[CCHCHCHCH])* + 1/3 ScCl3* + 4/3 cyclo[CCCCHCH]* + 7/3 H2(g)", "steps": [{"step": "ScCp2Cl(g) → ScCp2Cl*", "values": "as above"}, {"step": "ScCp2Cl* → Sc(cyclo[CCHCHCHCH])CpCl* + H*", "times": "4/3", "values": "as above"}, {"step": "Sc(cyclo[CCHCHCHCH])CpCl* → ScCpCl* + cyclo[CCHCHCHCH]*", "times": "4/3", "values": "as above"}, {"step": "ScCpCl* → Sc(Cp)* + Cl*", "times": "2/3", "values": "as above"}, {"step": "ScCpCl* → ScCl* + (Cp)*", "times": "1/3", "rev-vdW-DF2": [1.01, 1.55, -2.9, 0.0, 2.1], "r²SCAN+rVV10": [1.08, 1.61, -3.5, -0.5, 1.6], "optB88-vdW": [0.98, 1.49, -2.2, 0.6, 2.6], "RPBE": [0.96, 1.52, -2.5, 0.3, 2.3], "bonds_at_the_saddle": "Sc–C 3.55 Å", "log10_prefactor": 13.7}, {"step": "ScCpCl* + (Cp)* → ScCp2Cl*", "times": "1/3", "note": "Its top is the highest of several saddles.", "rev-vdW-DF2": [0.01, 0.38, 8.7, 9.4, 9.8], "r²SCAN+rVV10": [0.04, 0.41, 8.3, 9.1, 9.6], "optB88-vdW": [0.04, 0.35, 9.0, 9.6, 10.1], "RPBE": [0.26, 0.52, 7.2, 8.2, 8.8], "bonds_at_the_saddle": "Sc–C 2.54 Å", "log10_prefactor": 12.7}, {"step": "Sc(Cp)* → Sc(cyclo[CCHCHCHCH])* + H*", "times": "2/3", "values": "as above"}, {"step": "cyclo[CCHCHCHCH]* → cyclo[CCCHCHCH]* + H*", "times": "4/3", "values": "as above"}, {"step": "cyclo[CCCHCHCH]* → cyclo[CCCCHCH]* + H*", "times": "4/3", "values": "as above"}, {"step": "ScCl* + Cl* → ScCl2*", "times": "1/3", "note": "Its lowest proposed path had no saddle. Any further barrier is the height of a pose on that path over the lowest one.", "rev-vdW-DF2": [-0.8, 0.13, 11.8, 12.1, 12.4], "r²SCAN+rVV10": [-0.85, 0.13, 11.8, 12.1, 12.3], "optB88-vdW": [-0.8, 0.13, 11.8, 12.1, 12.4], "RPBE": [-0.77, 0.16, 11.4, 11.8, 12.1], "log10_prefactor": 13.3}, {"step": "ScCl2* + Cl* → ScCl3*", "times": "1/3", "rev-vdW-DF2": [-0.64, 0.15, 10.7, 10.9, 11.1], "r²SCAN+rVV10": [-0.55, 0.2, 10.1, 10.5, 10.8], "optB88-vdW": [-0.62, 0.14, 10.8, 11.0, 11.2], "RPBE": [-0.51, 0.22, 9.9, 10.3, 10.6], "bonds_at_the_saddle": "Sc–Cl 3.71 Å", "log10_prefactor": 12.2}, {"step": "2 H* → H2*", "times": "7/3", "values": "as above"}, {"step": "H2* → H2(g)", "times": "7/3", "values": "as above"}]}, "by_thermodynamics": {"about": "Each reactant's most favourable overall reaction by itself or with the film, whatever its rate, among the calculated solids and this network's gases, by rev-vdW-DF2's free energy at 300 °C.", "ScCp2Cl": {"reaction": "13/3 ScSi(s) + ScCp2Cl(g) → 1/3 ScCl3(s) + 5 ScH2(s) + 13/3 SiC(s) + 17/3 C(s)", "electronic energy, and free energy at 200, 300 and 400 °C with each gas at 1 bar, in eV": {"rev-vdW-DF2": [-5.73, -4.86, -4.49, -4.12], "r²SCAN+rVV10": [-6.31, -5.44, -5.07, -4.7], "optB88-vdW": [-6.46, -5.58, -5.22, -4.85], "RPBE": [-1.41, -0.53, -0.17, 0.2]}, "agreement": "The functionals agree on the sign at 300 °C, where they differ by up to 5.05 eV, or 135% of its mean size."}, "SiH2Cl2": {"reaction": "2/3 ScSi(s) + SiH2Cl2(g) → 2/3 ScCl3(s) + 5/3 Si(s) + H2(g)", "electronic energy, and free energy at 200, 300 and 400 °C with each gas at 1 bar, in eV": {"rev-vdW-DF2": [-1.97, -1.72, -1.66, -1.61], "r²SCAN+rVV10": [-2.1, -1.84, -1.78, -1.73], "optB88-vdW": [-2.21, -1.95, -1.89, -1.84], "RPBE": [-1.2, -0.94, -0.89, -0.84]}, "agreement": "The functionals agree on the sign at 300 °C, where they differ by up to 1.00 eV, or 64% of its mean size."}}, "decomposition_in_the_gas": {"method": "Single points in Gaussian bases in our DFT code, on PBE0-D3(BJ) structures, for the single steps that a search with the learned potential OrbMol-v2 found likeliest. Saddles have transition-state theory's rates, and bonds that break without one a ceiling, from rejoining at every collision. The rates are for 10 Pa of the vapour in 100 Pa of N2, and are forward ones alone, so less is lost where the products rejoin. Surfaces, chains and routes of several steps aren't counted, and can be far faster. Against 5 measured rates of silanes' and aluminium alkyls' eliminations at high pressure, the rates were off by a mean factor of 18.1 in ωB97M-V, 19.8 in PBE0-D3(BJ) and 86.0 in r²SCAN-D4. As free-energy barriers, in ωB97M-V, 8 differences between them of over 0.2 eV (0.68 on average) were 29% off, and 100% had the right sign. So ωB97M-V missed our pass mark (tenfold, with differences under 50% off and 85% right in sign). No transition metal's rate was checked, nor the slowing at low pressure. These rates aren't in the simulation.", "ScCp2Cl": {"fastest_at_400_°C": "ScCp2Cl → ScCpCl + Cp", "log10 of a ceiling on the calculated channels' forward rate per second at 200, 300 and 400 °C": {"ωB97M-V": [-24.9, -15.9, -10.5], "PBE0-D3(BJ)": [-24.1, -15.6, -10.2], "r²SCAN-D4": [-23.8, -15.5, -10.1], "ωB97M(2)": [-27.9, -18.3, -12.4], "CCSD(T)": [-27.6, -18.1, -12.3]}, "notes_on_the_results": {"doubts": ["The splitting of Sc2Cp4Cl2 isn't counted as decomposition. In ωB97M-V, under 0.1% of the formula units in 10 Pa are single ScCp2Cl at 100 °C, and 99.9% at 400 °C. The total lacks their reactions with each other, and the oligomers' own channels."]}}, "SiH2Cl2": {"fastest_at_400_°C": "SiH2Cl2 → SiHCl + HCl", "log10 of the calculated channels' forward rate per second at 200, 300 and 400 °C": {"ωB97M-V": [-18.9, -13.3, -9.4], "PBE0-D3(BJ)": [-17.4, -12.1, -8.4], "r²SCAN-D4": [-18.2, -12.7, -8.9], "ωB97M(2)": [-19.7, -14.0, -10.0], "CCSD(T)": [-19.3, -13.6, -9.7]}}}}, "simulated_growth": {"about": "Simulated every 25 °C. Growth is the metal's atoms a nm² in the last cycle, and counts from 0.15. It's unlimited, as in chemical vapour deposition, if it's over 30 or if a dose of the precursor by itself still deposits over a quarter as much after 200 to 1,900 s of it, on the shared steps, which lack any traps or routes that this cycle's add. That deposit may then still be changing, by tenfold or more. What one reactant deposits otherwise is named at about that share, and etching is a net loss of the metal. Such rates assume an endless supply of gas. Self-limited growth needn't be saturated, since the cycle may clear the residues that stop a reactant by itself. A window is where growth is self-limited, the metal's share of the deposit is within 9 at.% of the film's, the precursor doesn't go on depositing with its residues, and no foreign solid is named. One is named only if it's favoured at the end of every dose (in unlimited growth, of the precursor's), among the elements and the incomplete set of compounds, nearly all binary, that were calculated. The face also has to hold over one atom a nm² of each of its foreign elements, even if only in whole ligands, so a solid may be favoured within a window too. Of several, the one that gains most for each of its atoms is named, though another may be more stable. All four functionals put every checked deposition from a halide, a carbonyl or RuO4 too far uphill, by about half of its enthalpy's mean size, so a lack of growth, or etching, may be false even where they agree.", "doubt": "The precursor's carbon has no sink in the model's main runs, so any that stays shuts the face, and limits the growth by assumption. A lack of deposition by the precursor alone, or a window's upper end, is therefore no sign that it's stable. In the other limit, if its carbon can also become graphite with no barrier, which may be too easy, the precursor alone first goes on depositing at 400 °C in rev-vdW-DF2. Only bare C atoms and chains become graphite, so any other fragments can jam the face, and delay that by over 100 K. Near or below the simulated amounts of Cl*, DFT's layers rebuild the face or react, so their saturation is unsure, and a real face may go on reacting.", "rev-vdW-DF2": {"outcomes": {"50 to 75 °C": "no growth of ScSi, with solid ScCl3 favoured", "100 to 325 °C": "no growth of ScSi", "350 to 650 °C": "no growth of ScSi, with solid SiC favoured"}, "°C": [100, 150, 200, 250, 300, 350, 400], "Sc in a cycle": [0, 0, 0, 0, 0, 0, 0], "Si in a cycle": [0, 0, 0, 0, 0, 0, 0], "Sc from the precursor alone, with no sink for its carbon": [0, 0, 0, 0, 0, 0.021, 0], "Sc from the precursor alone, if its residues can form solids, and its carbon graphite, with no barrier": [0, 0, 0, 0, 0, 0.03, 0.17], "C left in broken ligands by its first dose": [9.2, 9.1, 9.5, 9.7, 9.7, 10, 14], "at_400_°C_where_the_cycles_give_no_growth": {"left_on_each_nm2": {"Si*": 21, "Cl*": 2.5, "cyclo[CCCCHCH]*": 1.8, "C2*": 0.54}, "most_limiting_step": "The face is still slowly filling with C, of which the doses remove less than they bring."}}, "r²SCAN+rVV10": {"outcomes": {"50 to 75 °C": "no growth of ScSi, with solid ScCl3 favoured", "100 to 350 °C": "no growth of ScSi", "375 to 650 °C": "no growth of ScSi, with solid SiC favoured"}, "°C": [100, 150, 200, 250, 300, 350, 400], "Sc in a cycle": [0, 0, 0, 0, 0, 0, 0], "Si in a cycle": [0, 0, 0, 0, 0, 0, 0], "Sc from the precursor alone, with no sink for its carbon": [0, 0, 0, 0, 0, 0, 0.012], "Sc from the precursor alone, if its residues can form solids, and its carbon graphite, with no barrier": [0, 0, 0, 0, 0, 0, 0.043], "C left in broken ligands by its first dose": [9.5, 9.1, 9.5, 9.7, 9.7, 10, 13], "at_400_°C_where_the_cycles_give_no_growth": {"left_on_each_nm2": {"Si*": 21, "Cl*": 5.1, "cyclo[CCCCHCH]*": 0.75, "C2*": 0.15}, "most_limiting_step": "The face is still slowly filling with C, of which the doses remove less than they bring."}}, "optB88-vdW": {"outcomes": {"50 to 125 °C": "no growth of ScSi, with solid ScCl3 favoured", "150 to 325 °C": "no growth of ScSi", "350 to 650 °C": "no growth of ScSi, with solid SiC favoured"}, "°C": [100, 150, 200, 250, 300, 350, 400], "Sc in a cycle": [0, 0, 0, 0, 0, 0, 0], "Si in a cycle": [0, 0, 0, 0, 0, 0, 0], "Sc from the precursor alone, with no sink for its carbon": [0, 0, 0, 0, 0, 0.012, 0], "Sc from the precursor alone, if its residues can form solids, and its carbon graphite, with no barrier": [0, 0, 0, 0, 0, 0.031, 0.11], "C left in broken ligands by its first dose": [9.4, 9.1, 9.5, 9.7, 9.8, 10, 14], "at_400_°C_where_the_cycles_give_no_growth": {"left_on_each_nm2": {"Si*": 20, "cyclo[CCCCHCH]*": 2.2, "Cl*": 1.6, "C2*": 0.52}, "most_limiting_step": "Cl* + H* → HCl(g), in the dose and purge of SiH2Cl2. Its barrier on the bare face is 3.08 eV. Made ten times faster both ways, it raises the growth a few cycles later from 1.1e-07 to 4.2e-07, the most of 17 tried that pile up no residue. Over the last 20 of 200 more cycles the mean growth is 7.2e-06 with that haste, and 9.5e-07 without."}}, "RPBE": {"outcomes": {"50 to 525 °C": "no growth of ScSi", "550 to 650 °C": "no growth of ScSi, with solid SiC favoured"}, "°C": [100, 150, 200, 250, 300, 350, 400], "Sc in a cycle": [0, 0, 0, 0, 0, 0, 0], "Si in a cycle": [0, 0, 0, 0, 0, 0, 0], "Sc from the precursor alone, with no sink for its carbon": [0, 0, 0, 0, 0.0061, 0, 0], "Sc from the precursor alone, if its residues can form solids, and its carbon graphite, with no barrier": [0, 0, 0, 0, 0.011, 0.02, 0.017], "still_changing_in_the_last_cycle": "650 °C", "C left in broken ligands by its first dose": [2.7, 0.76, 2.5, 2.6, 2.3, 2.1, 1.8], "at_400_°C_where_the_cycles_give_no_growth": {"left_on_each_nm2": {"Si*": 21, "Cl*": 4.1, "C2*": 0.16}, "most_limiting_step": "Cl* + H* → HCl(g), in the dose and purge of SiH2Cl2. Its barrier on the bare face is 2.57 eV. Made ten times faster both ways, it raises the growth a few cycles later from 2.1e-08 to 1.3e-07, the most of 25 tried that pile up no residue. Over the last 20 of 200 more cycles the mean growth is 2.4e-07 with that haste, and 5e-08 without."}}, "rev-vdW-DF2, if every adsorbate crowds every other": {"50 to 75 °C": "no growth of ScSi, with solid ScCl3 favoured", "100 to 375 °C": "no growth of ScSi", "400 to 650 °C": "no growth of ScSi, with solid C favoured"}, "rev-vdW-DF2, if a metal atom can join or leave the film with one halogen, as at a kink": {"50 to 75 °C": "no growth of ScSi, with solid ScCl3 favoured", "100 to 325 °C": "no growth of ScSi", "350 to 650 °C": "no growth of ScSi, with solid SiC favoured"}}, "one_simulated_cycle": {"about": "Cycle 100 of rev-vdW-DF2's simulation at 400 °C, on each nm². Only the largest amounts are given.", "doses": [{"dose": "ScCp2Cl", "gases_given_off_less_taken_up": {}, "left_after_its_purge": {"Si*": 21, "Cl*": 2.5, "cyclo[CCCCHCH]*": 1.8, "C2*": 0.54, "CHCC*": 0.23}, "change_in_solids": {}}, {"dose": "SiH2Cl2", "gases_given_off_less_taken_up": {}, "left_after_its_purge": {"Si*": 21, "Cl*": 2.5, "cyclo[CCCCHCH]*": 1.8, "C2*": 0.54, "CHCC*": 0.23}, "change_in_solids": {}}]}, "simulated_window_up_to_400_°C": {"rev-vdW-DF2": "none", "r²SCAN+rVV10": "none", "optB88-vdW": "none", "RPBE": "none", "agreement": "No functional has one.", "rev-vdW-DF2, if every adsorbate crowds every other": "none", "rev-vdW-DF2, if the steps whose tops weren't found have no barrier": "none", "rev-vdW-DF2, if a metal atom can join or leave the film with one halogen, as at a kink": "none"}}